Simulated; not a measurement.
{"formula": "SrMn(SeO4)2", "space_group": "R-3", "property": "Bader charges", "method": {"name": "r²SCAN+U (U = 1.7 eV on Mn), with Bader's analysis of the density", "program": "our DFT code", "known_error": "In our tests on over 100 crystals, our DFT code's and VASP's mean charges of an element differed by 0.01 e in the median, and by about 0.3 e at most, in perchlorates, where our DFT code's match a calculation with all the electrons."}, "notes": ["A Bader charge is not an oxidation state: in a salt it's usually smaller, and in an alloy it also counts how the atoms share the space.", "Our own script averages the atoms' charges, and gives any maximum of the density on a bond between two like atoms of a non-metal or metalloid to those atoms.", "The remaining notes are on the crystal's structure and ground state.", "In our tests on oxides of divalent Mn or Ni, the gap in r²SCAN with a U was mostly too narrow, by up to 1.8 eV.", "r²SCAN+U can choose the wrong magnetic order, or give one to a crystal that really has none."], "caution": "The crystal's structure or ground state is in some doubt; see the notes after the results.", "values": {"mean_charges_e": {"Sr": 1.72, "Mn": 1.64, "Se": 2.93, "O": -1.15}, "mean_basin_volumes_Å3": {"Sr": 17.7, "Mn": 10.0, "Se": 8.1, "O": 14.4}}, "structure": {"cell": {"a": 5.021, "c": 21.846}, "sites": [["Sr", "3a", 0, 0, 0], ["Mn", "3b", 0, 0, 0.5], ["Se", "6c", 0, 0, 0.2483], ["O", "6c", 0, 0, 0.3237], ["O", "18f", 0.009, 0.3188, 0.7735]], "relaxed_in": "r²SCAN+U (U = 1.7 eV on Mn)", "starting_structure": "a calculated one from the Alexandria database"}, "ground_state": {"method": "r²SCAN+U", "program": "our DFT code", "energy_above_hull_meV_per_atom": 81, "magnetic_order": "ferromagnetic", "kind_of_order_is_decided_in_this_method": false}, "notes_on_the_results": {"notes": ["The remaining notes are on the crystal's structure and ground state.", "The magnetic order is undecided, since the lowest states are too close to rank with confidence.", "The gap depends on the order: in r²SCAN+U and on the same k-points, another state, with opposed spins and no net moment, has a gap that is 0.12 eV wider."]}, "run_times": {"this_property": ["Our DFT code, r²SCAN+U single point with Bader charges (12 atoms, 256 k-points, spin-polarised): 15 s on 16 vCPUs (AMD EPYC)."]}}